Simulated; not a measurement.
{"molecule": "GeF2(OH)2", "what": "The cross section and rate for the ionisation of difluorodihydroxygermane by electrons, with its polarisability, in the gas", "formula": "H2F2GeO2", "ligands": {"OH": "hydroxo"}, "about": "Each species is calculated as one molecule in vacuum, in its lowest form found. Molecules are chosen to fill series, and some have never been made.", "series": ["The ions of MF2(OH)2, in the gas", "The ions of Ge(OH)2X2, in the gas", "The ions of GeF2X2, in the gas", "The ions of GeFₙ(OH)2, in the gas", "The ions of GeF₄₋ₙ(OH)ₙ, in the gas", "The ions of GeF2(OH)ₙ, in the gas"], "method": {"structure": "The lowest form found of the neutral, a singlet, from starts that the learned potential OrbMol-v2 proposed. It was relaxed in ωB97X-D3(BJ), in PySCF.", "cross_section": "The binary-encounter-Bethe (BEB) model of Kim and Rudd (Phys. Rev. A 50, 3954), a formula with no fitted constant, on the binding and kinetic energies of Hartree–Fock orbitals from PySCF 2.15.1. Those are in def2-TZVP. The level with the largest share (99%) of the orbital that ωB97X-D3(BJ)'s ion lacks is moved to ωB97M-V's vertical ionisation energy, as is any that lies above that, and the others keep Hartree–Fock's energies, which are often too deep. The rates depend strongly on those levels, so they're rougher than the peak. It's the total over all the ions that a collision gives, but leaves out excitation followed by autoionisation. Orbitals of like energies are listed together. Atoms beyond Ne have that basis uncontracted, and SBKJC core potentials, after Huo and Kim (Chem. Phys. Lett. 319, 576). Ionisation from those cores is left out.", "on_G₀W₀'s_levels": "The same sum, on ωB97X-D3(BJ)'s orbitals in that basis, with their binding energies from PySCF's G₀W₀ (density-fitted, by analytic continuation), and with no level moved. Each estimates a band of the photoelectron spectrum, without spin–orbit coupling, though beyond about 20 eV a real band often breaks up into satellites. Levels that DFT puts deeper than 40 eV only keep DFT's energies, and are marked so. A level's make-up is Löwdin's, in the free atoms' orbitals.", "dipole_and_polarisability": "ωB97M-V without its VV10 term, in PySCF, with all electrons in x2c-TZVPPall and diffuse functions. The polarisability is the electronic part alone, from the dipole in small static fields."}, "checks_against_measurements": ["On 13 measured peak cross sections of main-group molecules (etchants, CO2 and halides of Si, Ga, Ge and Sn), BEB on Hartree–Fock's levels is off by a mean of 1.54 Å² (20.6%), and it misses the limits that were set beforehand (20% in values, 50% in their differences, and 85% of those with the right sign). Its mean signed error is -9.8%, and its largest is 3.71 Å². Its differences between related molecules are 38% off, and 10 of the 11 that are clearly not zero have the right sign. On those 13, BEB on G₀W₀'s levels is off by 22.7%, and misses the limits too. On 7 more (alcohols, oxides of nitrogen and C2H2), which are too few to judge, the two are off by 12.5% and 20.6%, or 16.1% and 19.5% with a rough value for SiMe4.", "The rates, and the cross sections away from the peak, aren't checked.", "On 240 measured photoelectron bands up to 20 eV, of 50 small closed-shell molecules with no metal (matched in order), G₀W₀ is off by a mean of 0.24 eV (1.6%) and at most 1.0 eV, which passes the limit of 3% that was set beforehand. On 58 measured first bands of closed shells, many with heavy atoms, G₀W₀ is off by a mean of 0.15 eV (1.3%) and at most 0.5 eV, which passes the limit of 3% that was set beforehand. Radicals' aren't checked.", "On 16 measured polarisabilities (of hydrides, halides, three metallocenes and OsO4), ωB97M-V is off by a mean of 0.31 Å³ (3.6%), which passes the limit of 6% that was set beforehand, as do its trends. It had no case like this one, so this counts as unchecked."], "vertical_ionisation_energy_eV": {"ωB97M-V": 13.04, "PBE0-D3(BJ)": 12.64, "r²SCAN-D4": 12.25, "B2GP-PLYP-D3(BJ)": 13.04, "CCSD(T)": 13.27}, "Hartree–Fock_orbitals_[binding_eV,kinetic_eV,electrons]": [[15.0, 61.3, 2, "moved to the ionisation energy"], [15.1, 62.0, 2], [15.7, 64.3, 4], [17.4, 86.3, 2], [17.8, 82.7, 2], [18.3, 75.0, 4], [18.8, 70.2, 2], [19.3, 60.7, 2], [19.9, 60.7, 2], [22.3, 50.3, 2], [37.2, 71.6, 4], [43.0, 102.8, 4], [560.6, 794.4, 4], [715.6, 1013.4, 4]], "BEB_cross_section_Å²": {"15 eV": 0.0923, "20 eV": 0.93, "30 eV": 3.3, "50 eV": 5.88, "70 eV": 6.95, "100 eV": 7.41, "200 eV": 6.68, "500 eV": 4.34, "1000 eV": 2.74}, "its_peak": {"eV": 108, "Å²": 7.42}, "BEB_rate_coefficient_for_Maxwellian_electrons_m³_per_s": {"kT = 2 eV": {"value": 2.1e-17, "with_the_methods'_highest_and_lowest_ionisation_energies": [2e-17, 2.8e-17]}, "kT = 3 eV": {"value": 3.4e-16, "with_the_methods'_highest_and_lowest_ionisation_energies": [3.2e-16, 3.9e-16]}, "kT = 5 eV": {"value": 3.8e-15, "with_the_methods'_highest_and_lowest_ionisation_energies": [3.8e-15, 4.1e-15]}, "kT = 10 eV": {"value": 3.1e-14, "with_the_methods'_highest_and_lowest_ionisation_energies": [3.1e-14, 3.2e-14]}}, "on_G₀W₀'s_levels": {"G₀W₀_levels_[binding_eV,kinetic_eV,electrons,make-up]": [[13.4, 63.7, 4, "90% O 2p"], [14.2, 69.6, 4, "69% O 2p, 26% F 2p"], [15.3, 86.9, 2, "97% F 2p"], [15.6, 82.7, 2, "96% F 2p"], [16.2, 74.2, 4, "76% F 2p"], [17.1, 73.8, 2, "77% F 2p"], [18.0, 55.4, 2, "67% O 2p"], [18.3, 63.3, 2, "48% F 2p, 29% O 2p"], [20.7, 47.5, 2, "46% O 2p, 20% Ge 4s"], [32.4, 72.3, 4, "72% O 2s"], [37.1, 102.6, 4, "87% F 2s"], [524.0, 793.9, 4, "100% O 1s", "DFT's"], [673.7, 1012.9, 4, "100% F 1s", "DFT's"]], "BEB_cross_section_Å²": {"15 eV": 0.187, "20 eV": 1.54, "30 eV": 4.24, "50 eV": 7.09, "70 eV": 8.2, "100 eV": 8.6, "200 eV": 7.63, "500 eV": 4.89, "1000 eV": 3.08}, "its_peak": {"eV": 102, "Å²": 8.6}, "BEB_rate_coefficient_for_Maxwellian_electrons_m³_per_s": {"kT = 2 eV": 3.6e-17, "kT = 3 eV": 5.3e-16, "kT = 5 eV": 5.5e-15, "kT = 10 eV": 4e-14}, "agreement": "Its first level, at 13.35 eV, is 2% above ωB97M-V's vertical ionisation energy. Its peak is 16% above that on Hartree–Fock's levels, and its rate at kT = 3 eV is 58% above theirs."}, "in_ωB97M-V": {"dipole_moment_D": 0.03, "mean_polarisability_Å³": 5.36}, "atoms_in_ωB97X-D3(BJ)_Å": "Ge 0.000 0.000 0.000; F -0.726 -1.419 -0.643; F -1.253 1.176 -0.040; O 1.334 0.551 -0.961; H 1.066 1.114 -1.694; O 0.554 -0.318 1.612; H 0.028 -0.980 2.071", "run_times": ["ωB97X-D3(BJ) relaxations of a neutral species, with its vibrations, and its single points in four functionals and with spin–orbit coupling, and its ions at that structure, its Hartree–Fock orbitals and its dipole in small fields, in PySCF (7 atoms): 348 s on 4 vCPUs (AMD EPYC).", "ωB97X-D3(BJ) single points of a neutral and its cation, with the neutral's Hartree–Fock orbitals and G0W0 levels, in PySCF (7 atoms): 50 s on 4 vCPUs (Intel Xeon)."]}